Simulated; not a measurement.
{"series": "On HfF₄(100) with one added HfF₄ unit, one Hf atom takes one Br after another", "what_changes": "their number", "about": "These values are gathered from the members' own records, and the series may have further members that aren't given here. A pair of members is compared in the methods that have both. The methods disagree on it if two put it in opposite orders, each by more than any stated margin, and it's otherwise too close to tell if one is within that margin. Signs are counted likewise. A percentage is null where the mean size is within the margin. Agreement between methods doesn't show that they're right.", "quantities": [{"quantity": "the energy to take up the last ligand from its acid, in eV", "methods_and_checks": ["A model of a step in thermal atomic layer etching. Materials and reagents are varied systematically, so this pair needn't be a known or workable etch. Each value is the energy of its equation's right side less the left, so a large positive one is a very unfavourable step. What isn't in square brackets is a gas. Each gas is the one written molecule, though some would condense or form dimers, as those of Al and Ga do strongly. Plane-wave PAW DFT, with no zero-point terms. Learned potentials proposed the structures, r²SCAN+rVV10 converged them, and any other method is a single point on those. RPBE has no dispersion term, so can put a state that dispersion binds, as it does a large adsorbed molecule, far too high. This sort missed our check against the temperatures at which chlorosilanes and TiCl₄ begin to etch fluoride powders, which tests only an order. Over 17 cases, the energy of an atom's whole removal from one flat face in r²SCAN+rVV10 put 28 of 38 like pairs (74%) in the measured order, where the mark was 75% and chance gives 50%. Those cases rest on seven slabs, and no other ligand or sort of surface was tested. With two or more ligands on the atom, one search alone can miss a far lower form. "], "members": [{"member": "1", "note": "[surface] + HBr → [Hf with 1 Br] + HF. It starts from a rebuilt surface, 0.09 eV below the prepared one in r²SCAN+rVV10, in which the Hf atom has 6 F as neighbours. HSE06-D3(BJ), rev-vdW-DF2 and above all RPBE put the prepared surface below the rebuilt one, which shifts their values wherever only one side is rebuilt.", "r²SCAN+rVV10": 0.23, "HSE06-D3(BJ)": 0.12, "ωB97M-V": 0.23}, {"member": "2", "note": "[Hf with 1 Br] + HBr → [Hf with 2 Br] + HF. It starts from a rebuilt surface, 0.09 eV below the prepared one in r²SCAN+rVV10, in which the Hf atom has 6 F as neighbours. HSE06-D3(BJ), rev-vdW-DF2 and above all RPBE put the prepared surface below the rebuilt one, which shifts their values wherever only one side is rebuilt.", "r²SCAN+rVV10": 0.4, "HSE06-D3(BJ)": 0.02, "ωB97M-V": 0.39}, {"member": "3", "note": "[Hf with 2 Br] + HBr → [Hf with 3 Br] + HF. It starts from a rebuilt surface, 0.09 eV below the prepared one in r²SCAN+rVV10, in which the Hf atom has 6 F as neighbours. HSE06-D3(BJ), rev-vdW-DF2 and above all RPBE put the prepared surface below the rebuilt one, which shifts their values wherever only one side is rebuilt.", "r²SCAN+rVV10": 0.3, "RPBE": 0.41, "ωB97M-V": 0.28}, {"member": "4", "note": "[Hf with 3 Br] + HBr → [Hf with 4 Br] + HF. It starts from a rebuilt surface, 0.09 eV below the prepared one in r²SCAN+rVV10, in which the Hf atom has 6 F as neighbours. HSE06-D3(BJ), rev-vdW-DF2 and above all RPBE put the prepared surface below the rebuilt one, which shifts their values wherever only one side is rebuilt. With 4 Br, 1 of the surface's own F has gone to a new site, and that state's energy includes this, on which the methods can differ much. With 4 Br, a ligand is mainly bonded to a neighbouring Hf atom.", "r²SCAN+rVV10": 0.42, "HSE06-D3(BJ)": 0.24, "rev-vdW-DF2": 0.37, "ωB97M-V": 0.35}]}, {"quantity": "the energy for the atom to leave with its ligands, in eV", "methods_and_checks": ["A model of a step in thermal atomic layer etching. Materials and reagents are varied systematically, so this pair needn't be a known or workable etch. Each value is the energy of its equation's right side less the left, so a large positive one is a very unfavourable step. What isn't in square brackets is a gas. Each gas is the one written molecule, though some would condense or form dimers, as those of Al and Ga do strongly. Plane-wave PAW DFT, with no zero-point terms. Learned potentials proposed the structures, r²SCAN+rVV10 converged them, and any other method is a single point on those. RPBE has no dispersion term, so can put a state that dispersion binds, as it does a large adsorbed molecule, far too high. This sort missed our check against the temperatures at which chlorosilanes and TiCl₄ begin to etch fluoride powders, which tests only an order. Over 17 cases, the energy of an atom's whole removal from one flat face in r²SCAN+rVV10 put 28 of 38 like pairs (74%) in the measured order, where the mark was 75% and chance gives 50%. Those cases rest on seven slabs, and no other ligand or sort of surface was tested. With two or more ligands on the atom, one search alone can miss a far lower form. "], "members": [{"member": "1", "note": "[Hf with 1 Br] → [vacancy] + HfF₃Br. It starts from a rebuilt surface, 0.09 eV below the prepared one in r²SCAN+rVV10, in which the Hf atom has 6 F as neighbours. HSE06-D3(BJ), rev-vdW-DF2 and above all RPBE put the prepared surface below the rebuilt one, which shifts their values wherever only one side is rebuilt.", "r²SCAN+rVV10": 2.16, "HSE06-D3(BJ)": 1.59, "rev-vdW-DF2": 1.22, "ωB97M-V": 2.21}, {"member": "2", "note": "[Hf with 2 Br] → [vacancy] + HfF₂Br₂. It starts from a rebuilt surface, 0.09 eV below the prepared one in r²SCAN+rVV10, in which the Hf atom has 6 F as neighbours. HSE06-D3(BJ), rev-vdW-DF2 and above all RPBE put the prepared surface below the rebuilt one, which shifts their values wherever only one side is rebuilt.", "r²SCAN+rVV10": 1.94, "rev-vdW-DF2": 1.28, "RPBE": -0.39, "ωB97M-V": 2.01}, {"member": "3", "note": "[Hf with 3 Br] → [vacancy] + HfFBr₃. It starts from a rebuilt surface, 0.09 eV below the prepared one in r²SCAN+rVV10, in which the Hf atom has 6 F as neighbours. HSE06-D3(BJ), rev-vdW-DF2 and above all RPBE put the prepared surface below the rebuilt one, which shifts their values wherever only one side is rebuilt.", "r²SCAN+rVV10": 1.84, "HSE06-D3(BJ)": 1.63, "rev-vdW-DF2": 1.19, "RPBE": -0.56, "ωB97M-V": 1.93}, {"member": "4", "note": "[Hf with 4 Br] → [vacancy] + HfBr₄. It starts from a rebuilt surface, 0.09 eV below the prepared one in r²SCAN+rVV10, in which the Hf atom has 6 F as neighbours. HSE06-D3(BJ), rev-vdW-DF2 and above all RPBE put the prepared surface below the rebuilt one, which shifts their values wherever only one side is rebuilt. With 4 Br, 1 of the surface's own F has gone to a new site, and that state's energy includes this, on which the methods can differ much. With 4 Br, a ligand is mainly bonded to a neighbouring Hf atom.", "r²SCAN+rVV10": 1.61, "HSE06-D3(BJ)": 1.48, "rev-vdW-DF2": 1.04, "ωB97M-V": 1.77}]}, {"quantity": "the energy of the whole removal from this site, in eV", "methods_and_checks": ["A model of a step in thermal atomic layer etching. Materials and reagents are varied systematically, so this pair needn't be a known or workable etch. Each value is the energy of its equation's right side less the left, so a large positive one is a very unfavourable step. What isn't in square brackets is a gas. Each gas is the one written molecule, though some would condense or form dimers, as those of Al and Ga do strongly. Plane-wave PAW DFT, with no zero-point terms. Learned potentials proposed the structures, r²SCAN+rVV10 converged them, and any other method is a single point on those. RPBE has no dispersion term, so can put a state that dispersion binds, as it does a large adsorbed molecule, far too high. This sort missed our check against the temperatures at which chlorosilanes and TiCl₄ begin to etch fluoride powders, which tests only an order. Over 17 cases, the energy of an atom's whole removal from one flat face in r²SCAN+rVV10 put 28 of 38 like pairs (74%) in the measured order, where the mark was 75% and chance gives 50%. Those cases rest on seven slabs, and no other ligand or sort of surface was tested. With two or more ligands on the atom, one search alone can miss a far lower form. "], "members": [{"member": "1", "note": "[surface] + HBr → [vacancy] + HfF₃Br + HF. It starts from a rebuilt surface, 0.09 eV below the prepared one in r²SCAN+rVV10, in which the Hf atom has 6 F as neighbours. HSE06-D3(BJ), rev-vdW-DF2 and above all RPBE put the prepared surface below the rebuilt one, which shifts their values wherever only one side is rebuilt.", "r²SCAN+rVV10": 2.39, "HSE06-D3(BJ)": 1.71, "rev-vdW-DF2": 1.48, "ωB97M-V": 2.44}, {"member": "2", "note": "[surface] + 2 HBr → [vacancy] + HfF₂Br₂ + 2 HF. It starts from a rebuilt surface, 0.09 eV below the prepared one in r²SCAN+rVV10, in which the Hf atom has 6 F as neighbours. HSE06-D3(BJ), rev-vdW-DF2 and above all RPBE put the prepared surface below the rebuilt one, which shifts their values wherever only one side is rebuilt.", "r²SCAN+rVV10": 2.57, "HSE06-D3(BJ)": 1.82, "rev-vdW-DF2": 1.71, "ωB97M-V": 2.63}, {"member": "3", "note": "[surface] + 3 HBr → [vacancy] + HfFBr₃ + 3 HF. It starts from a rebuilt surface, 0.09 eV below the prepared one in r²SCAN+rVV10, in which the Hf atom has 6 F as neighbours. HSE06-D3(BJ), rev-vdW-DF2 and above all RPBE put the prepared surface below the rebuilt one, which shifts their values wherever only one side is rebuilt.", "r²SCAN+rVV10": 2.77, "HSE06-D3(BJ)": 1.93, "rev-vdW-DF2": 1.93, "RPBE": -0.1, "ωB97M-V": 2.83}, {"member": "4", "note": "[surface] + 4 HBr → [vacancy] + HfBr₄ + 4 HF. It starts from a rebuilt surface, 0.09 eV below the prepared one in r²SCAN+rVV10, in which the Hf atom has 6 F as neighbours. HSE06-D3(BJ), rev-vdW-DF2 and above all RPBE put the prepared surface below the rebuilt one, which shifts their values wherever only one side is rebuilt.", "r²SCAN+rVV10": 2.97, "HSE06-D3(BJ)": 2.02, "rev-vdW-DF2": 2.14, "ωB97M-V": 3.04}]}, {"quantity": "the energy of the whole removal from the bulk crystal, in eV", "methods_and_checks": ["A model of a step in thermal atomic layer etching. Materials and reagents are varied systematically, so this pair needn't be a known or workable etch. Each value is the energy of its equation's right side less the left, so a large positive one is a very unfavourable step. What isn't in square brackets is a gas. Each gas is the one written molecule, though some would condense or form dimers, as those of Al and Ga do strongly. Plane-wave PAW DFT, with no zero-point terms. Learned potentials proposed the structures, r²SCAN+rVV10 converged them, and any other method is a single point on those. RPBE has no dispersion term, so can put a state that dispersion binds, as it does a large adsorbed molecule, far too high. This sort missed our check against the temperatures at which chlorosilanes and TiCl₄ begin to etch fluoride powders, which tests only an order. Over 17 cases, the energy of an atom's whole removal from one flat face in r²SCAN+rVV10 put 28 of 38 like pairs (74%) in the measured order, where the mark was 75% and chance gives 50%. Those cases rest on seven slabs, and no other ligand or sort of surface was tested. With two or more ligands on the atom, one search alone can miss a far lower form. "], "members": [{"member": "1", "note": "[Hf's share of the crystal] + HBr → HfF₃Br + HF.", "r²SCAN+rVV10": 2.9, "HSE06-D3(BJ)": 2.49, "rev-vdW-DF2": 2.19, "RPBE": 0.7, "ωB97M-V": 2.95}, {"member": "2", "note": "[Hf's share of the crystal] + 2 HBr → HfF₂Br₂ + 2 HF.", "r²SCAN+rVV10": 3.09, "HSE06-D3(BJ)": 2.6, "rev-vdW-DF2": 2.42, "RPBE": 0.93, "ωB97M-V": 3.14}, {"member": "3", "note": "[Hf's share of the crystal] + 3 HBr → HfFBr₃ + 3 HF.", "r²SCAN+rVV10": 3.28, "HSE06-D3(BJ)": 2.7, "rev-vdW-DF2": 2.64, "RPBE": 1.17, "ωB97M-V": 3.34}, {"member": "4", "note": "[Hf's share of the crystal] + 4 HBr → HfBr₄ + 4 HF.", "r²SCAN+rVV10": 3.48, "HSE06-D3(BJ)": 2.79, "rev-vdW-DF2": 2.85, "RPBE": 1.42, "ωB97M-V": 3.54}], "agreement": {"margin": 0.03, "all methods but RPBE": {"on_each_member's_sign": {"agree": 4, "disagree": 0}, "on_each_pair's_order": {"agree": 6, "disagree": 0}}, "all methods": {"on_each_member's_sign": {"agree": 4, "disagree": 0}, "on_each_pair's_order": {"agree": 6, "disagree": 0}}, "HSE06-D3(BJ) against r²SCAN+rVV10": {"on_each_member's_sign": {"agree": 4, "disagree": 0}, "on_each_pair's_order": {"agree": 6, "disagree": 0}, "mean_difference": -0.542, "mean_absolute_difference_as_percent_of_the_mean_size": 17.0, "mean_absolute_difference_in_changes_between_members_as_percent_of_their_mean_size": 48.2}, "rev-vdW-DF2 against r²SCAN+rVV10": {"on_each_member's_sign": {"agree": 4, "disagree": 0}, "on_each_pair's_order": {"agree": 6, "disagree": 0}, "mean_difference": -0.662, "mean_absolute_difference_as_percent_of_the_mean_size": 20.8, "mean_absolute_difference_in_changes_between_members_as_percent_of_their_mean_size": 14.0}, "ωB97M-V against r²SCAN+rVV10": {"on_each_member's_sign": {"agree": 4, "disagree": 0}, "on_each_pair's_order": {"agree": 6, "disagree": 0}, "mean_difference": 0.055, "mean_absolute_difference_as_percent_of_the_mean_size": 1.7, "mean_absolute_difference_in_changes_between_members_as_percent_of_their_mean_size": 2.1}, "RPBE against r²SCAN+rVV10": {"on_each_member's_sign": {"agree": 4, "disagree": 0}, "on_each_pair's_order": {"agree": 6, "disagree": 0}, "mean_difference": -2.13, "mean_absolute_difference_as_percent_of_the_mean_size": 66.9, "mean_absolute_difference_in_changes_between_members_as_percent_of_their_mean_size": 24.4}}}, {"quantity": "the energy to take up the last ligand from another reagent, in eV", "methods_and_checks": ["A model of a step in thermal atomic layer etching. Materials and reagents are varied systematically, so this pair needn't be a known or workable etch. Each value is the energy of its equation's right side less the left, so a large positive one is a very unfavourable step. What isn't in square brackets is a gas. Each gas is the one written molecule, though some would condense or form dimers, as those of Al and Ga do strongly. Plane-wave PAW DFT, with no zero-point terms. Learned potentials proposed the structures, r²SCAN+rVV10 converged them, and any other method is a single point on those. RPBE has no dispersion term, so can put a state that dispersion binds, as it does a large adsorbed molecule, far too high. This sort missed our check against the temperatures at which chlorosilanes and TiCl₄ begin to etch fluoride powders, which tests only an order. Over 17 cases, the energy of an atom's whole removal from one flat face in r²SCAN+rVV10 put 28 of 38 like pairs (74%) in the measured order, where the mark was 75% and chance gives 50%. Those cases rest on seven slabs, and no other ligand or sort of surface was tested. With two or more ligands on the atom, one search alone can miss a far lower form. "], "members": [{"member": "1", "note": "[surface] + SiBr₄ → [Hf with 1 Br] + SiFBr₃. It starts from a rebuilt surface, 0.09 eV below the prepared one in r²SCAN+rVV10, in which the Hf atom has 6 F as neighbours. HSE06-D3(BJ), rev-vdW-DF2 and above all RPBE put the prepared surface below the rebuilt one, which shifts their values wherever only one side is rebuilt.", "HSE06-D3(BJ)": -0.28, "ωB97M-V": -0.3}, {"member": "2", "note": "[Hf with 1 Br] + SiBr₄ → [Hf with 2 Br] + SiFBr₃. It starts from a rebuilt surface, 0.09 eV below the prepared one in r²SCAN+rVV10, in which the Hf atom has 6 F as neighbours. HSE06-D3(BJ), rev-vdW-DF2 and above all RPBE put the prepared surface below the rebuilt one, which shifts their values wherever only one side is rebuilt.", "r²SCAN+rVV10": -0.14, "HSE06-D3(BJ)": -0.38, "ωB97M-V": -0.14}, {"member": "3", "note": "[Hf with 2 Br] + SiBr₄ → [Hf with 3 Br] + SiFBr₃. It starts from a rebuilt surface, 0.09 eV below the prepared one in r²SCAN+rVV10, in which the Hf atom has 6 F as neighbours. HSE06-D3(BJ), rev-vdW-DF2 and above all RPBE put the prepared surface below the rebuilt one, which shifts their values wherever only one side is rebuilt.", "r²SCAN+rVV10": -0.25, "HSE06-D3(BJ)": -0.25, "rev-vdW-DF2": -0.17, "RPBE": -0.05, "ωB97M-V": -0.25}, {"member": "4", "note": "[Hf with 3 Br] + SiBr₄ → [Hf with 4 Br] + SiFBr₃. It starts from a rebuilt surface, 0.09 eV below the prepared one in r²SCAN+rVV10, in which the Hf atom has 6 F as neighbours. HSE06-D3(BJ), rev-vdW-DF2 and above all RPBE put the prepared surface below the rebuilt one, which shifts their values wherever only one side is rebuilt. With 4 Br, 1 of the surface's own F has gone to a new site, and that state's energy includes this, on which the methods can differ much. With 4 Br, a ligand is mainly bonded to a neighbouring Hf atom.", "r²SCAN+rVV10": -0.13, "rev-vdW-DF2": -0.11, "RPBE": 0.01, "ωB97M-V": -0.18}]}, {"quantity": "the energy of the whole removal from this site by that reagent, in eV", "methods_and_checks": ["A model of a step in thermal atomic layer etching. Materials and reagents are varied systematically, so this pair needn't be a known or workable etch. Each value is the energy of its equation's right side less the left, so a large positive one is a very unfavourable step. What isn't in square brackets is a gas. Each gas is the one written molecule, though some would condense or form dimers, as those of Al and Ga do strongly. Plane-wave PAW DFT, with no zero-point terms. Learned potentials proposed the structures, r²SCAN+rVV10 converged them, and any other method is a single point on those. RPBE has no dispersion term, so can put a state that dispersion binds, as it does a large adsorbed molecule, far too high. This sort missed our check against the temperatures at which chlorosilanes and TiCl₄ begin to etch fluoride powders, which tests only an order. Over 17 cases, the energy of an atom's whole removal from one flat face in r²SCAN+rVV10 put 28 of 38 like pairs (74%) in the measured order, where the mark was 75% and chance gives 50%. Those cases rest on seven slabs, and no other ligand or sort of surface was tested. With two or more ligands on the atom, one search alone can miss a far lower form. "], "members": [{"member": "1", "note": "[surface] + SiBr₄ → [vacancy] + HfF₃Br + SiFBr₃. It starts from a rebuilt surface, 0.09 eV below the prepared one in r²SCAN+rVV10, in which the Hf atom has 6 F as neighbours. HSE06-D3(BJ), rev-vdW-DF2 and above all RPBE put the prepared surface below the rebuilt one, which shifts their values wherever only one side is rebuilt.", "r²SCAN+rVV10": 1.84, "HSE06-D3(BJ)": 1.31, "rev-vdW-DF2": 1.0, "ωB97M-V": 1.91}, {"member": "2", "note": "[surface] + 2 SiBr₄ → [vacancy] + HfF₂Br₂ + 2 SiFBr₃. It starts from a rebuilt surface, 0.09 eV below the prepared one in r²SCAN+rVV10, in which the Hf atom has 6 F as neighbours. HSE06-D3(BJ), rev-vdW-DF2 and above all RPBE put the prepared surface below the rebuilt one, which shifts their values wherever only one side is rebuilt.", "r²SCAN+rVV10": 1.48, "HSE06-D3(BJ)": 1.01, "ωB97M-V": 1.56}, {"member": "3", "note": "[surface] + 3 SiBr₄ → [vacancy] + HfFBr₃ + 3 SiFBr₃. It starts from a rebuilt surface, 0.09 eV below the prepared one in r²SCAN+rVV10, in which the Hf atom has 6 F as neighbours. HSE06-D3(BJ), rev-vdW-DF2 and above all RPBE put the prepared surface below the rebuilt one, which shifts their values wherever only one side is rebuilt.", "r²SCAN+rVV10": 1.12, "ωB97M-V": 1.23}, {"member": "4", "note": "[surface] + 4 SiBr₄ → [vacancy] + HfBr₄ + 4 SiFBr₃. It starts from a rebuilt surface, 0.09 eV below the prepared one in r²SCAN+rVV10, in which the Hf atom has 6 F as neighbours. HSE06-D3(BJ), rev-vdW-DF2 and above all RPBE put the prepared surface below the rebuilt one, which shifts their values wherever only one side is rebuilt.", "r²SCAN+rVV10": 0.77, "HSE06-D3(BJ)": 0.4, "ωB97M-V": 0.9}]}]}